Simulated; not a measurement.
{"formula": "Cr2Te2ICl", "space_group": "Pmm2", "property": "magnetic ground state among collinear orders", "method": {"name": "r²SCAN+rVV10", "program": "dft", "known_error": "On oxides and halides that come out as metals without a U in our tests, it told rightly whether a magnet has a net moment or is an antiferromagnet in 25 of 44, and gave moments to 32 of 38 that have no magnetic order. Its competing phases and elements may have used any of our builds. Put on one zero, their energies agreed within 0.13 meV per atom in nine of ten, but about one magnetic run in fifty ended in another state."}, "notes": ["The moments are spins alone, and a site's is that within a sphere whose radius is about 0.4 of its atom's shortest bond.", "A label such as Cr1 counts that element's sites, in the structure's order.", "The values with spin–orbit coupling rest on a further run, with no atom moved and the spins started along c. All the others leave it out.", "The polarisation is averaged over about 0.1 eV.", "Moments that are too large can reverse the polarisation's sign, as they do in iron.", "In our tests, without rVV10, r²SCAN made most magnetic metals' net moments too large, a few by over half. A weak moment can be several times too large, and even a large one may not be real.", "Without a U, r²SCAN+rVV10 can turn an insulating oxide or halide with moments into a metal.", "r²SCAN's large moments on Cr made several metals' volumes over 5% too large in our tests."], "caution": "Some of these results are doubtful; see the notes after them.", "values": {"magnetic_order": "ferromagnetic", "kind_of_order_is_decided_in_this_method": false, "net_moment_μB_per_formula_unit": 6.1, "magnetisation_T": 0.43, "site_moments_μB": {"Cr1": 3.03, "Cr2": 3.11, "Te1": -0.2, "Te2": -0.22, "I": -0.03}, "spin_polarisation_at_fermi_level_percent": 67, "with_spin_orbit": {"sizes_of_spin_moments_μB": {"Cr": 3.08, "Te": 0.21}, "net_spin_moment_μB_per_formula_unit": 6.12}, "without_it_on_the_same_k_points": {"sizes_of_spin_moments_μB": {"Cr": 3.07, "Te": 0.21}, "net_spin_moment_μB_per_formula_unit": 6.09}, "list_of_orders": [{"order": "parallel spins", "energy_meV_per_magnetic_atom": 0}, {"order": "spins opposed in none of the Cr1–Cr1 pairs at 3.77 Å, none of the Cr2–Cr2 pairs at 3.77 Å, none of the Cr1–Cr2 pairs at 4.09 Å, none of the Cr1–Cr1 pairs at 5.47 Å, none of the Cr2–Cr2 pairs at 5.47 Å and all of the Cr1–Cr2 pairs at 6.48 Å", "energy_meV_per_magnetic_atom": 1.2}, {"order": "spins opposed in none of the Cr1–Cr1 pairs at 3.77 Å, none of the Cr2–Cr2 pairs at 3.77 Å, 1/4 of the Cr1–Cr2 pairs at 4.09 Å, half of the Cr1–Cr1 pairs at 5.47 Å, half of the Cr2–Cr2 pairs at 5.47 Å and 3/4 of the Cr1–Cr2 pairs at 6.48 Å", "energy_meV_per_magnetic_atom": 23}, {"order": "spins opposed in none of the Cr1–Cr1 pairs at 3.77 Å, none of the Cr2–Cr2 pairs at 3.77 Å, half of the Cr1–Cr2 pairs at 4.09 Å, all of the Cr1–Cr1 pairs at 5.47 Å, all of the Cr2–Cr2 pairs at 5.47 Å and half of the Cr1–Cr2 pairs at 6.48 Å", "energy_meV_per_magnetic_atom": 42}]}, "structure": {"cell": {"a": 3.778, "b": 5.461, "c": 7.938}, "sites": [["Cr", "1a", 0, 0, 0], ["Cr", "1d", 0.5, 0.5, 0.2994], ["Te", "1b", 0, 0.5, 0.0551], ["Te", "1c", 0.5, 0, 0.2472], ["I", "1b", 0, 0.5, 0.5429], ["Cl", "1c", 0.5, 0, 0.8077]], "relaxed_in": "r²SCAN+rVV10", "starting_structure": "a calculated one, made by putting other elements into a structure from the Materials Project or the Crystallography Open Database and relaxing it with the learned potential PET-OMat"}, "ground_state": {"method": "r²SCAN+rVV10", "program": "dft", "energy_above_hull_meV_per_atom": 37}, "notes_on_the_results": {"notes": ["By their coarse meshes of k-points, the list's energies can be several meV off.", "The crystal's relaxation moved far from the starting structure.", "The magnetic order is undecided, since the lowest states are too close to rank with confidence. One of them has opposed spins and no net moment, and the values are for another. The pairs that Te bridges at over 140° are Cr–Te–Cr at 5.46 Å (162 to 163°).", "This is the lowest state found from 15 collinear starts. The list's distances and energies, per Cr, are from rougher runs with fewer k-points, on the structure relaxed from parallel spins. With the two compared states relaxed and with the full k-points, the best other state lies 0.8 meV per Cr higher. The list leaves out further states, from +43 up."]}}